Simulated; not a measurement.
{"formula": "NaPH", "space_group": "P1", "property": "spin–orbit splittings at the band edges", "method": {"name": "r²SCAN with spin–orbit coupling", "program": "dft", "known_error": "In our tests on 11 semiconductors with no atom heavier than tellurium, r²SCAN's split-off energies were typically 5% under the measured ones (in Carrier and Wei, arXiv:cond-mat/0403409), while its gaps are usually too narrow, and its spin splittings have had only one test against measurement (Sakano et al., arXiv:1205.3005)."}, "notes": ["The bands, and so the gap, were made self-consistent with spin–orbit coupling, with no atom moved.", "Coordinates of k are in the reciprocal axes of the conventional cell.", "The remaining notes are on the crystal's structure and ground state.", "The gap in r²SCAN is typically 20 to 30% too narrow, by our tests."], "structure": {"cell": {"a": 4.631, "b": 5.4, "c": 5.714, "alpha": 68.25, "beta": 66.81, "gamma": 66.01}, "sites": [["Na", "1a", 0, 0, 0], ["Na", "1a", 0.4212, 0.5416, 0.5888], ["P", "1a", 0.6328, 0.5541, 0.0361], ["P", "1a", 0.6988, 0.9108, 0.6957], ["H", "1a", 0.3245, 0.5259, 0.0554], ["H", "1a", 0.8571, 0.7818, 0.4778]], "relaxed_in": "r²SCAN", "starting_structure": "a calculated one from the Open Quantum Materials Database"}, "values": {"r²SCAN_gap_without_the_coupling_eV": 2.33, "r²SCAN_gap_with_the_coupling_eV": 2.32, "valence_top_at": "near k = (0.04, −0.08, 0.44)", "conduction_bottom_at": "near k = (0.07, 0.24, −0.23)", "valence_spin_splitting_meV": 3, "conduction_spin_splitting_meV": 3}, "ground_state": {"method": "r²SCAN", "program": "dft", "energy_above_hull_meV_per_atom": 42, "magnetic_order": "none"}, "notes_on_the_results": {"notes": ["Without the coupling, neither edge is a threefold level that lies clear of the other bands, so no split-off energy is given.", "Spins at the valence edge: the band's two branches lie 2.8 meV apart. The edge lies 0.158 Å⁻¹ from the zone-boundary point k = (0, 0, 0.5), where time reversal makes them meet, and 7.0 meV higher than the band there. That is more than the splitting, so the edge has been moved by something else, and no linear coefficient describes it.", "Spins at the conduction edge: the band's two branches lie 2.6 meV apart. The edge is a valley away from the k-points at which time reversal makes them meet, so it has no linear coefficient."]}, "run_times": {"this_property": ["r²SCAN+SOC single point with band energies (6 atoms, 80 k-points, with a search for the band edges over many further k-points): 11 s on 16 vCPUs (Intel Xeon)."]}}